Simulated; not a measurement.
{"material": "amorphous B₀.₈P₀.₂O₁.₇ on monolayer WS₂", "family": "amorphous insulators on monolayer channels", "design": {"channel": "WS2", "host": "B", "guest": "P", "share": 0.2, "nitrogen": 0}, "what": "band alignment of amorphous B₀.₈P₀.₂O₁.₇ and monolayer WS₂, as the mean of 16 stacks", "method": "A stack is periodic, with one perfect trigonal prismatic sheet of 12 formula units between the two faces of a film of the insulator. The film was melted and quenched alone by the learned potential PET-MAD, with every mass set to 25 u, and four hydrogens on each face, which extra anions balance (two H₂O in an oxide). Restraints kept it within 21 Å, the anions apart, and each hydrogen on an anion near its face. That potential, with D3's dispersion, laid the sheet on the film and set the stack's height. Then r²SCAN+rVV10 relaxed its atoms for up to about eight steps at Γ, and r²SCAN at one other k-point lined up the sheet and the film's middle by the potentials at their atoms. The insulator's edges are medians over 6 cells of the glass alone, which PET-MAD quenched and r²SCAN relaxed. They are from PBE0 with 1/ε∞ of exact exchange, in one snapshot of PET-MAD's zero-point and 300 K vibrations. The sheet is cut from the 2H crystal, as r²SCAN+rVV10 relaxes that. Its edges are the free sheet's in HSE06, each moved as spin–orbit coupling moves r²SCAN's. The code is our DFT code, but for the crystal, the spin–orbit shifts and the glass's ε∞, which are VASP's. The optical permittivity is from r²SCAN in VASP.", "check_against_measurements": {"summary": "This method failed its check, against 20 barriers for holes by photoemission on MoS₂ and WS₂ of one or more layers. A change of insulator was 1.31 eV off (root mean square), where 0.5 was allowed and predicting no change gives 1.28. The values were 1.0 eV off, and the worst, one each of TiO₂ and ZnO, 2.5 eV. Three changes of channel on silica were 0.95 eV off, against 0.57. Six conduction edges by internal photoemission were from 0.4 eV too low to 1.4 eV too high. These figures are from before hydrogen was tethered to the anions in the melt. The channel's gap, which the barrier for electrons subtracts, is unchecked, as are the density, the permittivity and the bonds.", "properties": {}}, "caveats": ["The barriers rest on the dipoles of the film's faces, which the potential and the assumed amount of hydrogen set, and the standard errors leave that out. The potential feels no long-range field, and nothing keeps a film unpolarised. So a stack's barriers are for the film's middle, between faces whose own can differ by 2 eV. An insulator that is grown on a sheet may meet it quite differently, and its screening of the sheet's gap isn't included.", "A stack has a gap if r²SCAN gives it over 0.3 eV at its one k-point. The others are averaged in, and the mean is unsound if they are the majority.", "By our own rule, a cell is partly crystallised if its cations' strongest Bragg peak is over half a perfect crystal's. Glassy ones have 0.15 to 0.4 of it, and some lie between.", "The hybrid's gaps of these glasses can miss those of real films by about 2 eV either way. Silica's is 9.9 eV against a measured 8.9 (Afanas'ev and Stesmans, 2000).", "The quick quench leaves defects in some films, such as molecules of water, or silicon with under four anions."], "percent_of_stacks_with_a_gap": 62.5, "channel_gap_ev": 2.09, "values": {"electron_barrier_ev": 3.756, "hole_barrier_ev": 4.152, "insulator_gap_ev": 9.999, "density_g_cm3": 1.736, "optical_permittivity": 1.972}, "standard_errors_of_sampling": {"electron_barrier_ev": 0.253, "hole_barrier_ev": 0.291, "insulator_gap_ev": 0.179, "density_g_cm3": 0.049, "optical_permittivity": 0.038}, "standard_deviation_between_stacks_ev": 0.991, "with_the_glass_edges_from": {"r2scan": {"electron_barrier_ev": 2.657, "hole_barrier_ev": 1.309}, "hse06": {"electron_barrier_ev": 2.839, "hole_barrier_ev": 2.179}, "dielectric_dependent_pbe0_at_rest": {"electron_barrier_ev": 3.979, "hole_barrier_ev": 4.373}}, "partly_crystallised_but_counted_with_the_rest": {"stacks": "0 of 16", "cells_of_the_glass": "0 of 6"}, "estimate_for_four_sheets": {"how": "No such stack was calculated. Four free sheets' edges are placed by the potentials at their outermost sheet's atoms, in the monolayer's line-up. They are from a 6×6 k-mesh, which can widen the gap by about 0.1 eV.", "electron_barrier_ev": 3.791, "hole_barrier_ev": 4.533, "channel_gap_ev": 1.674}, "definitions": "The barrier for holes is the channel's valence edge less the insulator's, and that for electrons is the insulator's conduction edge less the channel's. By our own rule, the glass's valence edge passes over one filled level for every 20 anions, which in oxides usually puts it 0.2 to 0.7 eV under the highest, and with nitrogen can put it further. Its conduction edge passes over up to as many empty levels that are spread over fewer than ten atoms.", "run_times": ["r²SCAN and HSE06 on the channel in our DFT code, 2 runs (3 to 12 atoms): 22 to 28 s each on 16 vCPUs (AMD EPYC, Intel Xeon).", "melt, quench and vibrations of the glass with PET-MAD, 6 runs (124 atoms): 1,064 to 1,942 s each on 4 vCPUs (Intel Xeon).", "r²SCAN relaxation of the glass in our DFT code, 6 runs (124 atoms): 402 to 714 s each on 16 vCPUs (AMD EPYC).", "levels of the glass in our DFT code, once with HSE06 and twice with dielectric-dependent PBE0, 6 runs (124 atoms): 261 to 465 s each on 16 vCPUs (AMD EPYC, Intel Xeon).", "melt and quench of the film with PET-MAD, 16 runs (147 atoms): 931 to 3,254 s each on 4 vCPUs (AMD EPYC, Intel Xeon).", "relaxation of the sheet on the film with PET-MAD and D3, 16 runs (183 atoms): 341 to 824 s each on 4 vCPUs (AMD EPYC, Intel Xeon).", "r²SCAN+rVV10 relaxation of the stack in our DFT code, 16 runs (183 atoms): 63 to 159 s each on 16 vCPUs (AMD EPYC)."]}